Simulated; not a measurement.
{"formula": "FeAl2(PO4)3", "space_group": "P1", "property": "band gap", "method": {"name": "HSE06, without phonons or spin–orbit coupling", "program": "dft", "known_error": "In our tests on 44 magnetic insulators of 3d metals, HSE06 missed the measured gap, mostly an edge of absorption, by 0.7 eV on average, and was usually too wide."}, "notes": ["Excitations within a partly filled d shell can absorb light far below this gap.", "The remaining notes are on the crystal's structure and ground state.", "r²SCAN+U can choose the wrong magnetic order, or give one to a crystal that really has none."], "structure": {"cell": {"a": 5.046, "b": 7.031, "c": 15.166, "alpha": 90.06, "beta": 89.86, "gamma": 90.09}, "sites": [["Fe", "1a", -0.0157, 0.0023, 0.0017], ["Fe", "1a", -0.0118, 1.001, 0.3374], ["Al", "1a", 0.0013, 0.9958, 0.6698], ["Al", "1a", 0.6008, 0.4977, 0.4687], ["Al", "1a", 0.6036, 0.4999, 0.7972], ["Al", "1a", 0.6049, 0.5019, 0.1324], ["P", "1a", 0.1031, 0.7458, 0.5079], ["P", "1a", 0.1057, 0.7471, 0.8332], ["P", "1a", 0.1074, 0.7475, 0.1702], ["P", "1a", 0.4846, 0.2583, 0.2995], ["P", "1a", 0.481, 0.2575, 0.9645], ["P", "1a", 0.5005, 0.2438, 0.632], ["O", "1a", 0.0372, 0.9238, 0.7791], ["O", "1a", 0.0387, 0.9282, 0.1186], ["O", "1a", 0.0387, 0.9237, 0.4537], ["O", "1a", 0.0656, 0.7957, 0.6053], ["O", "1a", 0.0681, 0.7942, 0.9311], ["O", "1a", 0.069, 0.7888, 0.2686], ["O", "1a", 0.1876, 0.2173, 0.3103], ["O", "1a", 0.1833, 0.2188, 0.975], ["O", "1a", 0.2125, 0.1844, 0.6462], ["O", "1a", 0.3902, 0.6867, 0.4919], ["O", "1a", 0.3941, 0.6918, 0.8166], ["O", "1a", 0.3958, 0.6934, 0.153], ["O", "1a", 0.5399, 0.3019, 0.5359], ["O", "1a", 0.5422, 0.3146, 0.2042], ["O", "1a", 0.5398, 0.3133, 0.8692], ["O", "1a", 0.5652, 0.4147, 0.6905], ["O", "1a", 0.5639, 0.4207, 0.025], ["O", "1a", 0.5654, 0.4226, 0.36], ["O", "1a", 0.6303, 0.0741, 0.9873], ["O", "1a", 0.6358, 0.0758, 0.3223], ["O", "1a", 0.6789, 0.075, 0.6538], ["O", "1a", 0.9231, 0.5794, 0.4829], ["O", "1a", 0.9282, 0.5794, 0.8081], ["O", "1a", 0.9299, 0.5814, 0.1425]], "relaxed_in": "r²SCAN+U (U = 2.5 eV on Fe)", "starting_structure": "a calculated one from the Materials Project"}, "values": {"band_gap_eV": 4.63, "gap_type": null, "least_direct_gap_eV": null, "sizes_of_the_largest_moments_within_atomic_spheres_μB": {"Fe": 3.9, "O": 0.11}}, "ground_state": {"method": "r²SCAN+U", "program": "dft", "energy_above_hull_meV_per_atom": 15, "band_gap_eV": 3.43, "magnetic_order": "antiferromagnetic"}, "notes_on_the_results": {"notes": ["Whether the gap is direct is left open, since the calculated cell, of 72 atoms, is nearly 6 copies of a smaller one, whose bands it folds together."]}, "run_times": {"this_property": ["HSE06 single point with band energies (72 atoms, 6 k-points, bands at 7 k-points, spin-polarised): 5.5 min on 32 vCPUs (AMD EPYC)."]}}